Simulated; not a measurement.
{"formula": "K2LiAlH6", "space_group": "R-3m", "property": "point defect", "of": {"defect": "Si on Al's site", "site": ["Al", "3b", 0, 0, 0.5]}, "method": {"name": "r²SCAN supercell at one k-point, searched from several starting structures in PBEsol, corrected for its size, and set against HSE06's band edges", "program": "VASP 6.6.1, with our DFT code for the band edges and the permittivity, and pydefect 0.10.1 for the correction"}, "notes": ["The remaining notes are on the crystal's structure and ground state.", "The gap in r²SCAN is typically 20 to 30% too narrow, by our tests."], "caution": "Some of these results are doubtful; see the notes after them.", "structure": {"cell": {"a": 5.564, "c": 27.142}, "sites": [["K", "6c", 0, 0, 0.127], ["K", "6c", 0, 0, 0.2863], ["Li", "6c", 0, 0, 0.4075], ["Al", "3a", 0, 0, 0], ["Al", "3b", 0, 0, 0.5], ["H", "18h", 0.1445, 0.8555, 0.4608], ["H", "18h", 0.1512, 0.8488, 0.0372]], "relaxed_in": "r²SCAN", "starting_structure": "a calculated one from the Materials Project"}, "values": {"host_band_gap_eV": 3.69, "stable_charges": [1, 0], "transition_levels": [{"charges": "+1/0", "above_valence_band_eV": 3.59, "below_conduction_band_eV": 0.1, "kind": "shallow donor"}], "formation_energy_with_fermi_level_at_valence_band_top_eV": {"+1": -0.74, "0": 2.85}, "formation_energy_with_fermi_level_in_mid_gap_eV": 1.1, "growth_for_these_energies": {"chemical_potentials_from_elements_at_0_K_eV": {"Si": -0.4, "Al": 0.0}, "in_equilibrium_with": ["solid LiH from the Materials Project", "solid K₂Al₃ (structure by analogy)", "solid KH from the Materials Project", "solid KAlSi (structure by analogy)"]}}, "ground_state": {"method": "r²SCAN", "program": "our DFT code", "energy_above_hull_meV_per_atom": 0, "magnetic_order": "none"}, "notes_on_the_results": {"notes": ["Charges from +1 to −1 were calculated, in a supercell of 60 atoms whose images lie 9.6 Å apart. There, at one mean-value k-point, away from Γ, VASP relaxed ten defect structures with PBEsol, and then, with r²SCAN, the best at each charge that the defect held. A relaxation stops, often at its first step in the second functional, once it is predicted to gain under 4 meV more in the first or 8 meV in the second, and that gain is counted. One that runs out of steps may have up to 50 meV left. The size correction (after Kumagai and Oba) uses a static permittivity of 7.5 to 8.3 by axis. Of two sites it is on the one that is lowest at a charge of +1, by 0.17 eV in PBEsol. Its other charges were started only there, and on another site its levels may differ.", "Aligned by the mean electrostatic potential, HSE06's valence-band top lies 0.38 eV below r²SCAN's, and its conduction-band bottom 0.06 eV above r²SCAN's, whose gap is 3.25 eV with the supercell's settings. Unless it is said below, a deep level stays put while those edges move, so its depth changes by that edge's shift.", "The level (+1/0) is shallow: no deeper state of its electron was found by a search that began in PBEsol, and a hydrogen-like model with a calculated band mass of 0.45 free-electron masses binds it by roughly 0.1 eV.", "At a charge of +1, it has 6 H at 1.60 Å, where Al had 6 H at 1.75 Å.", "By these energies the crystal can't form from H₂ at 1000 K and 1 bar (−0.71 eV for H), so the growth that needs the least of that gas is taken, whether or not it is the best.", "At a charge of −1 the extra electrons spread widely from each of the search's usual starting structures that settled in PBEsol, whose conduction band lies too low. So three distorted starting structures were relaxed again at a k-point where that band lies 0.37 eV higher. The lowest structure that kept those electrons localised wasn't the best at that charge back at the usual k-point. A DX centre isn't ruled out.", "With the Fermi level at the valence-band top, the formation energy is 7.02 eV at a charge of −1. By these runs that charge is never stable, and in a larger cell the defect may not keep it.", "With the Fermi level less than 0.74 eV above the valence-band top its energy is below zero, so it would form until it had pushed the Fermi level back.", "Only the nearest neighbours are listed, so longer bonds may be left out. HSE06 often makes so wide a gap too narrow, by a few tenths of an eV or, in the widest, by over 2 eV, so levels may lie further from one edge or both than is given, and one just inside the true gap may be missed. The edges' error also passes into the formation energies of charged states, and of those with a shallow or localised carrier."], "on_the_method": {"known_error": "Twenty donors' levels were 0.15 eV from measured ones on average, but the seven deeper than 0.1 eV were 0.4 off and the worst 1.4; formation energies were 0.5 eV off for Schottky and Frenkel pairs, nearly all in halides, and a like calculation of neutral oxygen vacancies was 0.8 eV off."}}, "run_times": {"this_property": ["Our DFT code, r²SCAN single point (20 atoms, 32 k-points): 5 s on 4 vCPUs (AMD EPYC).", "Our DFT code, HSE06 single point with band energies (20 atoms, 25 k-points, bands at 1 k-point): 47 s on 16 vCPUs (AMD EPYC).", "Our DFT code, r²SCAN single point with band energies (20 atoms, 108 k-points, bands at 4 k-points): 7 s on 4 vCPUs (AMD EPYC).", "Our DFT code, r²SCAN DFPT Γ-point phonons, permittivity and Born charges with their ground state (20 atoms, 32 k-points, further k-points of its own for the field's response): 18 s on 16 vCPUs (AMD EPYC).", "pydefect, finite-size charge corrections, 11 runs: 2 to 3 s each on 4 vCPUs (AMD EPYC), summing to 27 s.", "Its runs, timed or not, include those on the perfect crystal, and any on an element, but not those behind its hull of competing phases."]}}